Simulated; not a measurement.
{"formula": "Ir2ZnB2", "space_group": "I4/mmm", "property": "Bader charges", "method": {"name": "r²SCAN, with Bader's analysis of the density", "program": "our DFT code", "known_error": "In our tests on over 100 crystals, our DFT code's and VASP's mean charges of an element differed by 0.01 e in the median, and by about 0.3 e at most, in perchlorates, where our DFT code's match a calculation with all the electrons."}, "notes": ["A Bader charge is not an oxidation state: in a salt it's usually smaller, and in an alloy it also counts how the atoms share the space.", "Our own script averages the atoms' charges, and gives any maximum of the density on a bond between two like atoms of a non-metal or metalloid to those atoms.", "Electrons between the atoms, as in an electride, count as an atom's unless the density has a maximum there.", "The values leave out spin–orbit coupling."], "structure": {"cell": {"a": 2.967, "c": 12.608}, "sites": [["Ir", "4e", 0, 0, 0.3729], ["Zn", "2a", 0, 0, 0], ["B", "4d", 0, 0.5, 0.25]], "relaxed_in": "r²SCAN", "starting_structure": "a measured one from the Crystallography Open Database"}, "values": {"mean_charges_e": {"Ir": -0.66, "Zn": 0.46, "B": 0.44}, "mean_basin_volumes_Å3": {"Ir": 16.8, "Zn": 10.4, "B": 5.8}}, "ground_state": {"method": "r²SCAN", "program": "our DFT code", "energy_above_hull_meV_per_atom": 0, "magnetic_order": "none"}, "run_times": {"this_property": ["Our DFT code, r²SCAN single point with Bader charges (5 atoms, 1,600 k-points): 14 s on 4 vCPUs (AMD EPYC)."]}}